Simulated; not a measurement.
{"formula": "RuO(PO4)", "space_group": "C2/c", "property": "lattice thermal conductivity", "of": {"temperature_K": 600}, "method": {"name": "the phonons' Boltzmann equation with three-phonon, four-phonon and isotope scattering but none by spins, and wave-like tunnelling between branches, on forces from r²SCAN", "program": "The DFT code, phono3py 4.13 and FourPhonon 1.3, with our own scripts for the force constants", "known_error": "In our test of r²SCAN near 300 K on 44 crystals that are bonded in three dimensions, it lay typically 13% above single crystals' measured values and 50% above polycrystals', and one in ten was off by a factor of 2. None of those was a metal or a magnet, or held hydrogen."}, "notes": ["The crystal is taken as perfectly ordered, and any mixing of its elements on one kind of site, as in a solid solution, would usually lower the conductivity, and greatly if their masses differ widely.", "The conductivity is a mean over directions, for the perfect lattice as it is at 0 K, whether or not that survives to this temperature.", "The force constants were fitted to the forces in 50 randomly displaced supercells, with Born charges found by perturbation theory with PBEsol+U, on the crystal as relaxed in that, with a U of 3.5 eV on Ru.", "The forces are those of the antiferromagnetic state that was calculated, at 0 K. Heat that the spins carry is left out, and so is their scattering of phonons. That scattering would lower the lattice's part, above all where the spins are disordered. In our test at 300 K, MnF₂, MnO and MnTe, and NiO and Fe₂O₃ with a U, came out at 0.7 to 1.4 times their measured conductivities, but Cr₂O₃ at 3.4 times.", "The strongest bonds set the cubic forces' share, which says little of a loosely held atom.", "The carriers' medians are weighted by the heat that each mode carries, and that of the free path needn't be the product of the other two. These medians follow whichever modes still carry the heat, so more scattering can raise them.", "The carriers' speed along a direction is only its part that way, and the figures that name no direction are of the mean.", "Branches are counted from the lowest at each wavevector.", "The phonons' mesh has 686 wavevectors, and a listed mode's share of the heat is that of all its equivalent wavevectors together. The modes nearest Γ also stand for the longer waves that the mesh misses, so their shares, and those of the lowest frequencies, depend on the mesh. The four-phonon rates are sampled at random, so the lifetime and share of a mode that is scattered mostly that way can be far off.", "Tunnelling between branches is in the conductivity, and is left out of the shares of the heat and of the medians.", "An element's sites are numbered in the order in which the structure lists them.", "The heat capacity and the diffusivity too are the vibrations' alone.", "Wavevectors q are in the reciprocal axes of the conventional cell.", "The remaining notes are on the crystal's structure and ground state.", "r²SCAN can choose the wrong magnetic order, or give one to a crystal that really has none."], "caution": "The crystal's structure or ground state is in some doubt; see the notes after the results.", "structure": {"cell": {"a": 7.287, "b": 7.187, "c": 7.175, "beta": 119.74}, "sites": [["Ru", "4a", 0, 0, 0], ["P", "4e", 0, 0.3809, 0.25], ["O", "4e", 0, 0.9371, 0.25], ["O", "8f", -0.0084, 0.2623, 0.0668], ["O", "8f", 0.1903, 0.5114, 0.3423]], "relaxed_in": "r²SCAN", "starting_structure": "a calculated one from the Alexandria database"}, "values": {"conductivity_W_per_m_K": 5.0, "conductivity_by_axis_W_per_m_K": {"a": 6.1, "b": 2.2, "c": 7.1}, "principal_conductivities_W_per_m_K": [2.2, 5.7, 7.1], "isotopically_pure_conductivity_W_per_m_K": 5.0, "conductivity_in_100_nm_grains_W_per_m_K": 4.1, "conductivity_by_axis_within_one_100_nm_grain_W_per_m_K": {"a": 4.8, "b": 1.9, "c": 6.2}, "frequency_below_which_heat_is_carried_in_100_nm_grains_cm-1": {"50%": 105, "90%": 621}, "percent_of_heat_by_the_lowest_three_branches_in_100_nm_grains": 57, "lattice_thermal_diffusivity_mm2_per_s": 1.6, "isochoric_heat_capacity_MJ_per_m3_K": 3.09, "heat_carriers": {"median_free_path_nm": 10, "median_speed_km_per_s": 3.6, "median_lifetime_ps": 2.3, "percent_of_heat_capacity_that_carries_half_the_heat": 1.1}, "heat_carriers_along_the_best_direction": {"median_speed_km_per_s": 3.3, "median_lifetime_ps": 1.8, "percent_of_heat_capacity_that_carries_half_the_heat": 1.2}, "heat_carriers_along_the_worst_direction": {"median_speed_km_per_s": 2.0, "median_lifetime_ps": 1.9, "percent_of_heat_capacity_that_carries_half_the_heat": 0.8}, "frequency_below_which_heat_is_carried_cm-1": {"50%": 81, "90%": 530}, "percent_of_heat_by_frequency_cm-1": {"0 to 100": 57, "100 to 200": 20, "200 to 300": 4, "300 to 400": 7, "400 to 500": 1, "500 to 600": 1, "600 to 700": 4, "over 700": 5}, "percent_of_heat_by_branch": {"1": 19, "2": 29, "3": 17, "4": 5, "5": 3, "6": 2, "7 to 42": 25}, "modes_that_carry_the_most_heat": [{"branch": 2, "at": "q = (0, 0, 1/7)", "equivalent_wavevectors": 2, "frequency_cm-1": 40, "speed_km_per_s": 7.3, "lifetime_ps": 23, "percent_of_heat": 4.2}, {"branch": 2, "at": "q = (1/7, 0, −1/7)", "equivalent_wavevectors": 2, "frequency_cm-1": 42, "speed_km_per_s": 7.2, "lifetime_ps": 16, "percent_of_heat": 2.9}, {"branch": 2, "at": "q = (0, 1/7, 1/7)", "equivalent_wavevectors": 4, "frequency_cm-1": 46, "speed_km_per_s": 6.7, "lifetime_ps": 9.1, "percent_of_heat": 2.3}, {"branch": 1, "at": "q = (1/7, 0, 0)", "equivalent_wavevectors": 2, "frequency_cm-1": 25, "speed_km_per_s": 3.3, "lifetime_ps": 63, "percent_of_heat": 2.3}, {"branch": 2, "at": "q = (1/7, 1/7, 0)", "equivalent_wavevectors": 4, "frequency_cm-1": 36, "speed_km_per_s": 3.6, "lifetime_ps": 29, "percent_of_heat": 2.1}, {"branch": 3, "at": "q = (1/7, 1/7, −1/7)", "equivalent_wavevectors": 4, "frequency_cm-1": 69, "speed_km_per_s": 7.6, "lifetime_ps": 5.0, "percent_of_heat": 1.6}, {"branch": 3, "at": "q = (1/7, 0, −1/7)", "equivalent_wavevectors": 2, "frequency_cm-1": 62, "speed_km_per_s": 8.4, "lifetime_ps": 6.7, "percent_of_heat": 1.6}, {"branch": 3, "at": "q = (1/7, 0, 0)", "equivalent_wavevectors": 2, "frequency_cm-1": 70, "speed_km_per_s": 8.6, "lifetime_ps": 6.0, "percent_of_heat": 1.5}], "heat_capacity_weighted_anharmonic_linewidth_percent_of_frequency": 3.6, "cubic_forces_at_classical_thermal_displacements_percent_of_harmonic": 20, "four_phonon_percent_of_heat_carrying_phonons_scattering": 24, "tunnelling_percent_of_conductivity": 13}, "ground_state": {"method": "r²SCAN", "program": "dft", "energy_above_hull_meV_per_atom": 7, "magnetic_order": "antiferromagnetic"}, "notes_on_the_results": {"notes": ["The direction of the lowest principal value lies along b.", "The conductivity would be 36% higher without four-phonon scattering, and 5% lower in the relaxation-time approximation.", "Our own correction for the longest sound waves, which phono3py's mesh samples poorly, gives 11% of the conductivity.", "The grains' walls are taken to scatter every phonon. The conductivity in grains includes 0.67 W/(m K) of tunnelling, which was calculated again with the walls' scattering added to the modes' widths. The values by axis within one grain include tunnelling.", "Tunnelling isn't calculated again for the mean values without four-phonon scattering and with one isotope of each element, but is held at 0.68 W/(m K).", "By the fitted force constants, the lowest optical mode at Γ is 90 cm⁻¹, with 89% of its kinetic energy on O (56% on O2 and 29% on O3) and 11% on P; and the lowest mode of the waves that double the cell, at q = (1/2, 1/2, 0), is 68 cm⁻¹, with 55% of its kinetic energy on Ru and 38% on O (16% on O2 and 15% on O3). A mode can be low because its atoms are heavy, so these shares needn't show which atom is held most loosely.", "A separate calculation of its harmonic spectrum, by frozen waves, found no imaginary mode at its own wavevectors.", "The remaining notes are on the crystal's structure and ground state.", "The crystal lies 7 meV per atom above another structure of this formula, one from our own calculations in space group C2/c too but with its atoms arranged differently.", "Without a U, the gap in r²SCAN of a compound with moments on an open d shell can be several times too narrow.", "The ground state leaves out spin–orbit coupling, which is strong on Ru, and can change or remove the moments, and with them the order and any gap."]}, "run_times": {"this_property": ["Drawing of randomly displaced supercells: 4 s on 4 vCPUs (AMD EPYC).", "r²SCAN single point, 54 runs (spin-polarised): from 22 s (84 atoms, 2×2×2 k-mesh) to 2.7 min (140 atoms, 18 k-points) on 16 vCPUs (AMD EPYC), summing to 48 min.", "PBEsol+U single point (28 atoms, 32 k-points, spin-polarised): 17 s on 4 vCPUs (AMD EPYC).", "PBEsol+U single point, 2 runs (28 atoms, spin-polarised): 11 s (120 k-points) and 17 s (128 k-points) on 16 vCPUs (AMD EPYC).", "PBEsol+U relaxation (28 atoms, 60 k-points, spin-polarised, 6 steps): 13 s on 16 vCPUs (AMD EPYC).", "PBEsol+U single point with band energies, 2 runs (28 atoms, 120 k-points, spin-polarised): 15 s (bands at 22 k-points) and 28 s (bands at 148 k-points) on 16 vCPUs (AMD EPYC).", "PBEsol+U DFPT permittivity and Born charges with their ground state (28 atoms, 120 k-points, 7×7×7 k-mesh for the density and further k-points of its own for the field's response, spin-polarised): 3.2 min on 32 vCPUs (AMD EPYC).", "phono3py and FourPhonon, phonon Boltzmann transport with three-phonon scattering and randomly sampled four-phonon processes, after a fit of force constants to given forces (14 atoms, 686 three-phonon q-points): 6.9 min on 16 vCPUs (AMD EPYC).", "Together these used 17 vCPU-hours."]}}